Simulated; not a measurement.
{"formula": "Fe3Co2Ir", "space_group": "Cmmm", "property": "plasma frequency and Fermi velocity", "method": {"name": "r²SCAN", "program": "The DFT code and BoltzTraP2 26.3.1", "known_error": "In our tests on 28 metals, its plasma frequencies missed the measured ones by 13% in the median and were mostly too high, most of all in the magnets Fe and FeSn, at 1.7 and 2.6 times the measured."}, "notes": ["BoltzTraP2 interpolated the bands from 4232 irreducible k-points. The sums over the Fermi surface are at 300 K, without spin–orbit coupling. The plasma frequency is Drude's, unscreened. All electrons are taken to have one mean free path λ, which isn't calculated. Correlations that make electrons heavier are left out.", "These are the figures of the magnetic order that is given, and can change much with that order.", "The remaining notes are on the crystal's structure and ground state.", "r²SCAN puts the magnetic metals Cr, Fe and Co too low in energy beside many of their compounds, so one that has been made can seem unstable, most of all where that element is among its competing phases.", "The magnetic orders were compared without spin–orbit coupling, which is strong on Ir, and can change which is lowest.", "r²SCAN can give a metal moments that are too large, or that the real one lacks, and can choose the wrong order."], "values": {"plasma_frequency_eV": 4.94, "rms_fermi_velocity_1e5_m_per_s": 4.52, "resistivity_times_mean_free_path_1e-16_ohm_m2": 11.6, "lowest_plasma_frequency_eV": 4.37, "highest_plasma_frequency_eV": 5.29, "resistivity_times_mean_free_path_along_best_axis_1e-16_ohm_m2": 10.7, "resistivity_times_mean_free_path_along_worst_axis_1e-16_ohm_m2": 13.7, "spin_polarisation_of_current_percent": 53}, "structure": {"cell": {"a": 4.103, "b": 12.302, "c": 5.819}, "sites": [["Fe", "4k", 0, 0, 0.2421], ["Fe", "8n", 0, 0.3367, 0.2369], ["Co", "2b", 0.5, 0, 0], ["Co", "2c", 0.5, 0, 0.5], ["Co", "4i", 0, 0.1665, 0], ["Ir", "4j", 0, 0.1667, 0.5]], "relaxed_in": "r²SCAN", "starting_structure": "a calculated one from the Alexandria database"}, "ground_state": {"method": "r²SCAN", "program": "dft", "energy_above_hull_meV_per_atom": 16, "magnetic_order": "ferromagnetic"}, "notes_on_the_results": {"notes": ["The plasma frequency is 5.29 eV along a, 5.11 along c and 4.37 along b, with a root mean square of 4.94.", "The resistivity times λ is 10.7 × 10⁻¹⁶ Ω m² along a, 10.9 along c and 13.7 along b, with a harmonic mean of 11.6.", "The mean plasma frequency is 4.32 eV for the majority spin and 2.39 eV for the minority spin, which add in squares. In these sums the two spins have 0.13 and 0.43 states per eV and atom, with root-mean-square velocities of 8.27 and 2.49 × 10⁵ m/s. With one relaxation time, the current's spin polarisation is 53%, in favour of the majority spin."]}, "run_times": {"this_property": ["r²SCAN single point with band energies, 31 runs (12 atoms, 576 k-points, spin-polarised): from 24 s to 2.0 min (both of those: bands at 315 k-points) on 16 vCPUs, summing to 29 min.", "BoltzTraP2, band interpolation and Boltzmann transport, 4 runs (12 atoms, 15 bands): from 26 s (240 irreducible k-points) to 37 s (1,575 irreducible k-points) on 4 vCPUs (Intel Xeon), summing to 1.9 min.", "BoltzTraP2, band interpolation and Boltzmann transport (12 atoms, 15 bands, 4,232 irreducible k-points): 92 s on 32 vCPUs (AMD EPYC).", "Together these used 8.8 vCPU-hours."]}}